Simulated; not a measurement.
{"formula": "ScF3", "space_group": "Pm-3m", "property": "point defect", "of": {"defect": "Cl on F's site"}, "method": {"name": "r²SCAN supercell at one k-point, searched from several starting structures in PBEsol, corrected for its size, and set against HSE06's band edges", "program": "VASP 6.6.1, with our DFT code for the band edges and the permittivity, and pydefect 0.10.1 for the correction"}, "notes": ["An electron that might trap itself beside it wasn't sought. Only the nearest neighbours are listed, so longer bonds may be left out.", "The remaining notes are on the crystal's structure and ground state.", "The gap of a halide in r²SCAN is typically 25 to 35% too narrow, by our tests."], "caution": "Some of these results are doubtful; see the notes after them.", "structure": {"cell": {"a": 4.03}, "sites": [["Sc", "1a", 0, 0, 0], ["F", "3d", 0.5, 0, 0]], "relaxed_in": "r²SCAN", "starting_structure": "a calculated one from the Materials Project"}, "values": {"stable_charges": null, "transition_levels": null, "formation_energy_with_fermi_level_at_valence_band_top_eV": null, "formation_energy_with_fermi_level_in_mid_gap_eV": null}, "ground_state": {"method": "r²SCAN", "program": "our DFT code", "energy_above_hull_meV_per_atom": 0, "magnetic_order": "none"}, "notes_on_the_results": {"notes": ["Charges from +4 to −2 were calculated, in a supercell of 48 atoms whose images lie 9.9 Å apart. There, at one mean-value k-point, away from Γ, VASP relaxed 21 defect structures with PBEsol, and then, with r²SCAN, the best at each charge that the defect held. A relaxation stops, often at its first step in the second functional, once it is predicted to gain under 4 meV more in the first or 8 meV in the second, and that gain is counted. One that runs out of steps may have up to 50 meV left. The size correction (after Kumagai and Oba) uses a static permittivity of 7.4.", "The band edges are HSE06's, by our DFT code, 8.8 eV apart. Aligned by the mean electrostatic potential, HSE06's valence-band top lies 1.04 eV below r²SCAN's, and its conduction-band bottom 0.73 eV above r²SCAN's, whose gap is 7.03 eV with the supercell's settings. Unless it is said below, a deep level stays put while those edges move, so its depth changes by that edge's shift.", "The defect's levels aren't settled, since at a charge of +4 and +3 the whole cell rearranged. Started from the same rearrangement, the perfect supercell gains nothing that matters in PBEsol, so the rearrangement is the defect's own, and reaches too far for this cell.", "The study goes on without counting those runs of the defect, so none of the numbers below is settled. That leaves no calculated state at a charge of +4 and +3, though one there may be stable. It may lie far lower, so any formation energy below may be far too high, and any charge beyond those that were calculated is a guess. As the Fermi level rises through the gap, the defect's charge goes from +2 to +1, then 0. (+2/+1) lies 1.94 eV above the valence-band top and 6.85 eV below the conduction-band bottom. (+1/0) lies 2.19 eV above the valence-band top and 6.61 eV below the conduction-band bottom.", "At a charge of 0, it has 2 Sc at 2.45 Å and 4 F at 2.91 Å, where F had 2 Sc at 2.02 Å and 4 F at 2.85 Å, and lies 1.1 Å off the site. At a charge of +1, with one unpaired electron and 69% of the atoms' spin on one Cl, it has 4 F at 2.47 to 2.90 Å and 2 Sc at 2.71 Å, where F had 2 Sc at 2.02 Å and 2 F at 2.85 Å, and lies 1.5 Å off the site. At a charge of +2, it has 2 F at 1.89 Å, where F had 2 Sc at 2.02 Å (of which 2 Sc are now 2.82 to 2.88 Å away), and lies 1.7 Å off the site.", "Formation energy, not settled: 0.55 eV with the Fermi level in mid-gap (−3.58 eV at the valence-band top and 0.55 eV at the conduction-band bottom), under the conditions of growth that favour the defect most, with chemical potentials, counted from the elements at 0 K, of −3.13 eV for Cl and −5.54 eV for F, in equilibrium with solid ScCl₃ from the Materials Project. Where the energy is below zero, the defect would form until it had moved the Fermi level.", "At a charge of +1 the defect can capture an electron from the conduction-band bottom, which frees 6.61 eV. Its luminescence isn't settled, since its levels aren't, so these numbers are only for information. The atoms then move, by 4.4 amu^½ Å in mass-weighted distance, and give 2.26 eV to phonons, so the emission peaks at 4.34 eV. Of that relaxation, 0.69 eV is the correction for the cell's size, mostly for the ions' polarisation beyond it. The motion and its forces are only those within the cell. By the forces that set off that motion, the phonons' mean energy is 42 meV, and so the Huang–Rhys factor is 53. That makes the band 0.73 eV wide at half its height in the cold, and 0.89 eV at 300 K. The two states' parabolas cross 2.1 eV up, which is the classical barrier to capture without light. Any error in HSE06's gap passes into these energies.", "At a charge of +4 at least one starting structure didn't settle, or rearranged the whole cell, and is left out.", "These further numbers aren't settled. States at a charge of +4 and +3 aren't counted, since the whole cell rearranged. If they are counted, then by r²SCAN's own states, at +4, +3, +2, +1 and 0, (+4/+3) lies 0.31 eV above the valence-band top, and (+3/+2) lies 0.43 eV above the valence-band top.", "The remaining notes are on the crystal's structure and ground state.", "The crystal's relaxation began in space group R32 with 4 atoms in the primitive cell, and ended within 0.03 Å of the higher symmetry of space group Pm-3m."], "on_the_method": {"known_error": "This sort of defect wasn't checked systematically, but donors' levels deeper than 0.1 eV were 0.4 eV from measured ones on average, and anion vacancies' 0.6 eV; formation energies were 0.5 eV off for Schottky and Frenkel pairs, nearly all in halides, and a like calculation of neutral oxygen vacancies was 0.8 eV off."}}, "run_times": {"this_property": ["Our DFT code, r²SCAN single point (4 atoms, 128 k-points): 5 s on 4 vCPUs (AMD EPYC).", "Our DFT code, HSE06 single point with band energies (4 atoms, 5×5×5 k-mesh, bands at 1 k-point): 17 s on 16 vCPUs (AMD EPYC).", "Our DFT code, r²SCAN single point with band energies (4 atoms, 7×7×7 k-mesh, bands at 4 k-points): 3 s on 4 vCPUs (AMD EPYC).", "Our DFT code, r²SCAN DFPT Γ-point phonons, permittivity and Born charges with their ground state (4 atoms, 128 k-points, further k-points of its own for the field's response): 9 s on 4 vCPUs (AMD EPYC).", "pydefect, finite-size charge corrections, 24 runs: 2 to 3 s each on 4 vCPUs (AMD EPYC), summing to 61 s.", "Its runs, timed or not, include those on the perfect crystal, and any on an element, but not those behind its hull of competing phases."]}}